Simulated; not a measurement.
{"formula": "RbNaLiBr3", "space_group": "C2/m", "property": "refractive index and optical absorption", "method": {"name": "r²SCAN+rVV10 by independent particles, moved to HSE06's gap, without excitons, local fields, phonons or spin–orbit coupling", "program": "dft", "known_error": "In our tests on 54 crystals with direct gaps over 1.2 eV, it missed the refractive index measured below the gap by 3% on average, while Abbe numbers were about a quarter too high, and absorption near the edge was often only half the measured."}, "notes": ["The onsets rest on HSE06's gap, which is too narrow in such halides, and leave out excitons, which lower a real edge and so take back part of that error. In our tests on five, that gap lay from 1.5 eV under the measured edge of absorption to 0.3 above it.", "The remaining notes are on the crystal's structure and ground state.", "The gap of a halide in r²SCAN+rVV10 is typically 25 to 35% too narrow, by our tests."], "caution": "Some of these results are doubtful; see the notes after them.", "structure": {"cell": {"a": 19.929, "b": 4.395, "c": 8.294, "beta": 101.35}, "sites": [["Rb", "4i", 0.1409, 0, 0.4434], ["Na", "4i", 0.1687, 0, 0.9537], ["Li", "4i", 0.4785, 0, 0.1595], ["Br", "4i", 0.0389, 0, 0.7204], ["Br", "4i", 0.2814, 0, 0.2425], ["Br", "4i", 0.398, 0, 0.8806]], "relaxed_in": "r²SCAN+rVV10", "starting_structure": "a calculated one from the Alexandria database"}, "values": {"refractive_index_at_long_wavelengths": 1.66, "electronic_permittivity": 2.74, "refractive_index_at_589_nm": 1.68, "refractive_index_at_589_nm_by_polarisation": {"along b": 1.67, "along a": 1.68, "perpendicular to the ab plane": 1.69}, "birefringence_at_long_wavelengths": 0.014, "birefringence_at_589_nm": 0.015, "abbe_number": 38, "onset_of_direct_absorption_at_1_per_μm_eV": 5.41, "onset_above_band_gap_eV": 0.05, "onset_of_direct_absorption_at_10_per_μm_eV": 6.37, "direct_absorption_at_589_nm_per_μm": 0, "efficiency_of_an_ideal_solar_cell_0.5_μm_thick_by_direct_absorption_percent": 0.0}, "ground_state": {"method": "r²SCAN+rVV10", "program": "dft", "energy_above_hull_meV_per_atom": 36, "magnetic_order": "none"}, "notes_on_the_results": {"notes": ["Every transition is moved up by 0.63 eV, which makes the least direct gap 5.36 eV, as in HSE06. That is also its band gap.", "The transition across r²SCAN+rVV10's least direct gap, at Γ, is allowed: its Kane energy 2|p|²/m is 2.11 eV, as a mean over polarisations. Another strong transition lies only 0.09 eV higher, and isn't counted.", "Some polarisation reaches 1 per μm at 5.37 eV, and at 5.50 eV all of them do, a spread of 0.13 eV. The first polarisation lies perpendicular to the bc plane and the last along b, 90° apart.", "Up to 12 eV, the mean ε₂, smoothed by 0.1 eV, has peaks of 4.1 at 8.6 eV and 4.2 at 10.5 eV.", "Spin–orbit coupling, which is left out, narrows the least direct gap by 0.15 eV, and may move the onsets by as much."]}, "run_times": {"this_property": ["HSE06 single point with band energies (12 atoms, 25 k-points, bands at 6 k-points): 22 s on 16 vCPUs (AMD EPYC).", "r²SCAN+rVV10 single point with independent-particle optics (12 atoms, 60 k-points, 30-point k-mesh for the optics, 105 bands, k·p interpolation between the k-points): 2.1 min on 4 vCPUs (Intel Xeon).", "r²SCAN+rVV10 single point with independent-particle optics (12 atoms, 60 k-points, 1 k-point for the optics, 35 empty bands): 44 s on 4 vCPUs (Intel Xeon).", "Together these used 17 vCPU-minutes."]}}